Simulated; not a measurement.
{"formula": "MnAu4Sn", "space_group": "P4/mmm", "property": "magnetic moments under pressure", "method": {"name": "r²SCAN, from cells of slightly less and more volume with the shape and atoms relaxed, at 0 K", "program": "dft", "known_error": "In our tests of r²SCAN on three strongly magnetic metals, the net moment's fall with pressure was within 12% of the measured one in two of them, but three times too small in YFe₂, and in 29 crystals whose d ln m/d ln V was 1 or more, another meta-GGA found no magnetic order in half, and typically differed by a factor of two in the rest."}, "notes": ["The values leave out spin–orbit coupling.", "The remaining notes are on the crystal's structure and ground state.", "r²SCAN can give a metal moments that are too large, or that the real one lacks, and can choose the wrong order."], "structure": {"cell": {"a": 3.591, "c": 8.58}, "sites": [["Mn", "1a", 0, 0, 0], ["Au", "2g", 0, 0, 0.3228], ["Au", "2h", 0.5, 0.5, 0.1583], ["Sn", "1d", 0.5, 0.5, 0.5]], "relaxed_in": "r²SCAN", "starting_structure": "a calculated one from the Alexandria database"}, "values": {"log_moment_slope_with_log_volume": 0.21, "hydrostatic_bulk_modulus_GPa": 112}, "ground_state": {"method": "r²SCAN", "program": "dft", "energy_above_hull_meV_per_atom": 59, "magnetic_order": "antiferromagnetic"}, "notes_on_the_results": {"notes": ["With 2% less and more volume (steps of 0.02 in ln V), and the shape and atoms relaxed, in the same magnetic order, the pressure changes by +2.38 and −2.11 GPa, which is a bulk modulus of 112 GPa. Each 1% of volume changes a by 0.40% and c by 0.19%.", "The integral of the spin density's size, which is 0.82 μB per atom, changes by −0.44% when squeezed and by +0.41% when stretched, so d ln m/d ln V is 0.21."]}, "run_times": {"this_property": ["r²SCAN relaxation in a fixed cell, 5 runs (12 atoms, 392 k-points, spin-polarised): from 19 s (2 steps) to 40 s (3 steps) on 16 vCPUs, summing to 2.0 min."]}}